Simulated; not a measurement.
{"formula": "CuC4NH3I", "space_group": "P-1", "property": "Bader charges", "method": {"name": "r²SCAN+rVV10, with Bader's analysis of the density", "program": "our DFT code", "known_error": "In our tests on over 100 crystals, our DFT code's and VASP's mean charges of an element differed by 0.01 e in the median, and by about 0.3 e at most, in perchlorates, where our DFT code's match a calculation with all the electrons."}, "notes": ["Sites are numbered by element in the order of the structure's list, and are given only where an element's atoms differ by 0.05 e or more.", "A Bader charge is not an oxidation state: in a salt it's usually smaller, and in an alloy it also counts how the atoms share the space.", "Our own script averages the atoms' charges, and gives any maximum of the density on a bond between two like atoms of a non-metal or metalloid to those atoms.", "The values leave out spin–orbit coupling.", "The remaining notes are on the crystal's structure and ground state.", "r²SCAN binds monovalent Cu in halides too weakly against divalent Cu and the metal, by 0.3 to 0.5 eV for each Cu atom in our tests against measurement. So it makes the real CuCl, CuBr and CuI unstable, and halides with less Cu too stable.", "r²SCAN+rVV10 puts Cu's and Ag's filled d levels too high, so such a compound's gap is typically 0.6 to 1.1 eV too narrow, and can close."], "values": {"mean_charges_e": {"Cu": 0.46, "C": 0.25, "N": -1.3, "H": 0.1, "I": -0.45}, "charges_of_unlike_sites_e": {"C1": 0.49, "C2": -0.03, "C3": 0.57, "C4": -0.02}, "mean_basin_volumes_Å3": {"Cu": 14.3, "C": 9.9, "N": 13.0, "H": 6.0, "I": 41.6}}, "structure": {"cell": {"a": 4.227, "b": 7.499, "c": 8.935, "alpha": 112.34, "beta": 94.2, "gamma": 101.77}, "sites": [["Cu", "2i", 0.1807, 0.0901, 0.4297], ["C", "2i", 0.0154, 0.0068, 0.9236], ["C", "2i", 0.2729, 0.1554, 0.9186], ["C", "2i", 0.433, 0.2611, 0.2081], ["C", "2i", 0.479, 0.2835, 0.0617], ["N", "2i", 0.1981, 0.1202, 0.2172], ["H", "2i", 0.3056, 0.164, 0.802], ["H", "2i", 0.3183, 0.5999, 0.9358], ["H", "2i", 0.4005, 0.641, 0.6789], ["I", "2i", 0.2018, 0.7228, 0.3921]], "relaxed_in": "r²SCAN+rVV10", "starting_structure": "a calculated one from the Open Quantum Materials Database"}, "ground_state": {"method": "r²SCAN+rVV10", "program": "our DFT code", "energy_above_hull_meV_per_atom": 197, "magnetic_order": "none"}, "run_times": {"this_property": ["Our DFT code, r²SCAN+rVV10 single point with Bader charges (20 atoms, 168 k-points): 21 s on 16 vCPUs (AMD EPYC)."]}}